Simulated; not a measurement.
{"formula": "C12H10CuN6S2", "space_group": "C2/c", "property": "electric field gradients and quadrupole couplings", "method": {"name": "r²SCAN+rVV10", "program": "dft", "known_error": "In our tests on 74 crystals, none a known magnet or with a U, 83 quadrupole couplings lay typically 10% from the measured ones, but small ones can be far off, and in four salts with nearly degenerate d orbitals Fe's Mössbauer splittings were mostly 1.6 to 3 times too large."}, "notes": ["The gradients are for atoms at rest. Vzz is the tensor's principal value of largest size. A coupling is the size of eQVzz/h, for the isotope's tabulated quadrupole moment Q (Stone, IAEA, INDC(NDS)-0833, 2021). A site's number counts its element's sites in the structure's order.", "The gradients are those of the magnetic state, whose order, uneven filling of the orbitals or slight distortion can give a site a gradient or an asymmetry that the structure's symmetry forbids. Where it makes a site's atoms differ, the largest is given. An NQR line leaves out the hyperfine field of that order, which would split it.", "Our tests had no ²H, and no ¹⁴N in a molecule. Where water or a CH₃, NH₃ or NH₄ group turns, a measured coupling is an average, and can be far smaller.", "The remaining notes are on the crystal's structure and ground state.", "Without a U, the gap in r²SCAN+rVV10 of a compound with moments on an open d shell can be several times too narrow.", "r²SCAN+rVV10 can choose the wrong magnetic order, or give one to a crystal that really has none."], "caution": "Some of these results are doubtful; see the notes after them.", "values": {"sites": {"Cu": {"Vzz_1e21_V_per_m2": -7.15, "asymmetry": 0.13, "Vzz_axis": "at 76° to its shortest bond (to N)", "isotope": "63Cu", "quadrupole_coupling_size_MHz": 38.0, "highest_NQR_line_MHz": 19.1}, "C1": {"Vzz_1e21_V_per_m2": -1.26, "asymmetry": 0.16}, "C2": {"Vzz_1e21_V_per_m2": 2.99, "asymmetry": 0.08}, "C3": {"Vzz_1e21_V_per_m2": -2.43, "asymmetry": 0.86}, "C4": {"Vzz_1e21_V_per_m2": -3.23, "asymmetry": 0.08}, "C5": {"Vzz_1e21_V_per_m2": 2.81, "asymmetry": 0.34}, "C6": {"Vzz_1e21_V_per_m2": -2.4, "asymmetry": 0.8}, "N1": {"Vzz_1e21_V_per_m2": -8.89, "asymmetry": 0.24, "isotope": "14N", "quadrupole_coupling_size_MHz": 4.4, "highest_NQR_line_MHz": 3.56}, "N2": {"Vzz_1e21_V_per_m2": -2.06, "asymmetry": 0.14, "isotope": "14N", "quadrupole_coupling_size_MHz": 1.02, "highest_NQR_line_MHz": 0.799}, "N3": {"Vzz_1e21_V_per_m2": -5.13, "asymmetry": 0.16, "isotope": "14N", "quadrupole_coupling_size_MHz": 2.53, "highest_NQR_line_MHz": 2.0}, "H1": {"Vzz_1e21_V_per_m2": 3.78, "asymmetry": 0.2, "isotope": "2H", "quadrupole_coupling_size_MHz": 0.261, "highest_NQR_line_MHz": 0.208}, "H2": {"Vzz_1e21_V_per_m2": 2.85, "asymmetry": 0.05, "isotope": "2H", "quadrupole_coupling_size_MHz": 0.197, "highest_NQR_line_MHz": 0.15}, "H3": {"Vzz_1e21_V_per_m2": 3.45, "asymmetry": 0.2, "isotope": "2H", "quadrupole_coupling_size_MHz": 0.239, "highest_NQR_line_MHz": 0.191}, "H4": {"Vzz_1e21_V_per_m2": 2.84, "asymmetry": 0.08, "isotope": "2H", "quadrupole_coupling_size_MHz": 0.196, "highest_NQR_line_MHz": 0.151}, "H5": {"Vzz_1e21_V_per_m2": 2.86, "asymmetry": 0.08, "isotope": "2H", "quadrupole_coupling_size_MHz": 0.198, "highest_NQR_line_MHz": 0.152}, "S": {"Vzz_1e21_V_per_m2": 20.8, "asymmetry": 0.05, "isotope": "33S", "quadrupole_coupling_size_MHz": 34.9, "highest_NQR_line_MHz": 17.4}}}, "structure": {"cell": {"a": 8.641, "b": 14.848, "c": 10.34, "beta": 89.66}, "sites": [["Cu", "4e", 0, 0.1042, 0.25], ["C", "8f", 0.0755, 0.2876, 0.2815], ["C", "8f", 0.1247, 0.2346, 0.6312], ["C", "8f", 0.152, 0.3614, 0.3407], ["C", "8f", 0.1609, 0.0434, 0.9077], ["C", "8f", 0.1928, 0.1512, 0.6228], ["C", "8f", 0.2143, 0.3071, 0.6713], ["N", "8f", 0.083, 0.4416, 0.3647], ["N", "8f", 0.1225, 0.015, 0.3381], ["N", "8f", 0.1419, 0.2048, 0.2877], ["H", "8f", 0.0327, 0.4478, 0.1391], ["H", "8f", 0.0062, 0.2447, 0.6012], ["H", "8f", 0.145, 0.4932, 0.402], ["H", "8f", 0.1298, 0.0943, 0.584], ["H", "8f", 0.1722, 0.3757, 0.67], ["S", "8f", 0.2176, 0.1223, 0.0046]], "relaxed_in": "r²SCAN+rVV10", "starting_structure": "a measured one from the Crystallography Open Database"}, "ground_state": {"method": "r²SCAN+rVV10", "program": "dft", "energy_above_hull_meV_per_atom": 204, "magnetic_order": "antiferromagnetic", "kind_of_order_is_decided_in_this_method": false}, "notes_on_the_results": {"notes": ["By Löwdin's projections, Cu's d orbitals hold 9.29 electrons, and dxy + dx²−y² − (dxz + dyz)/2 − dz² is −0.55, with z along the axis of Vzz. These counts move charge from anions to cations, so they compare only between sites with like neighbours, and to about 0.03 electron. A positive imbalance makes Vzz more positive, but uneven p orbitals, which aren't counted, often outweigh it.", "Where the asymmetry is near 1, Vzz's sign and axis say little.", "The remaining notes are on the crystal's structure and ground state.", "Its volume ends 6% smaller than in the measured structure from which it began. The calculation leaves out thermal and zero-point expansion.", "The magnetic order is undecided, since the lowest states are too close to rank with confidence."]}, "run_times": {"this_property": ["r²SCAN+rVV10 single point with electric field gradients (62 atoms, 63 k-points, spin-polarised): 3.1 min on 16 vCPUs (Intel Xeon).", "r²SCAN+rVV10 single point (62 atoms, 63 k-points, spin-polarised): 3.3 min on 16 vCPUs (Intel Xeon).", "Together these used 1.7 vCPU-hours."]}}